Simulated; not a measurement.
{"material": "amorphous C₅₃Si₃₁O₁₀H₆ at 2.655 g/cm³", "nominal_atomic_percent": {"C": 53.0, "H": 6.0, "O": 10.0, "Si": 31.0}, "how_its_cells_were_made": "Learned potentials (NEPs) cooled 6 melts of about 103 atoms (starting temperature 3800 to 4000 K) at 8.8 to 550 K/ps, at the stated density. Of several coolings of each, the amorphous one of lowest energy was annealed by the learned potential PET-MAD. The amorphous ones were 4 from NEP89 and 2 from the NEP fitted to PBEsol. VASP, in r²SCAN+rVV10 without spin, then relaxed each glass's atoms at 0 K. Springs hindered gas molecules from forming while it was hot, and O from bonding to C or H. The density is an input. So fast a quench leaves far more dangling bonds than a real film has, and the composition may really crystallise or unmix.", "cell": "Number 3 of 6. One cell's values scatter about the glass's.", "atoms_in_the_cell": {"C": 55, "H": 6, "O": 10, "Si": 32}, "structure": {"method": "A learned potential's quench, last relaxed in r²SCAN+rVV10 by our DFT code.", "cubic_cell_side_angstrom": 10.257, "positions_angstrom": {"C": [[5.11, 7.92, 3.93], [4.75, 0.35, 6.38], [7.12, 3.87, 5.77], [7.25, 5.98, 7.03], [6.15, 0.06, 6.54], [10.12, 6.68, 8.77], [6.5, 1.73, 1.81], [3.33, 8.04, 5.82], [8.21, 3.01, 9.31], [3.91, 7.06, 0.42], [6.95, 1.08, 5.93], [4.6, 5.89, 0.18], [2.89, 5.34, 6.74], [1.18, 6.45, 9.5], [2.67, 8.57, 3.55], [2.89, 8.55, 2.12], [9.93, 0.18, 1.01], [8.92, 0.99, 7.4], [1.26, 8.64, 3.98], [5.15, 5.18, 1.25], [0.86, 9.8, 1.78], [9.96, 8.13, 8.12], [3.36, 1.74, 9.53], [6.74, 9.31, 7.44], [6.02, 5.2, 3.54], [6.71, 3.18, 4.61], [1.99, 9.19, 1.24], [5.35, 3.79, 1.14], [3.94, 7.67, 1.7], [4.26, 5.63, 7.17], [3.19, 2.84, 6.68], [7.89, 1.72, 6.73], [0.33, 9.32, 3.1], [6.31, 3.82, 3.41], [1.99, 7.46, 5.94], [6.35, 1.8, 4.83], [3.71, 8.28, 4.42], [6.34, 5.93, 4.74], [1.85, 6.26, 6.64], [6.94, 5.26, 5.85], [0.92, 2.69, 8.48], [1.66, 0.11, 7.27], [4.85, 7.14, 2.66], [2.45, 3.97, 6.93], [1.24, 4.01, 7.83], [7.44, 8.28, 1.83], [5.4, 5.87, 2.47], [7.82, 3.82, 8.11], [2.29, 9.25, 10.02], [9.86, 0.28, 9.74], [7.66, 5.24, 8.17], [0.92, 8.02, 5.2], [6.05, 7.28, 4.92], [6.03, 3.12, 2.16], [7.64, 3.14, 6.88]], "H": [[5.07, 5.19, 6.61], [7.05, 0.48, 9.67], [7.5, 7.24, 2.18], [2.89, 6.0, 2.44], [9.88, 7.75, 0.98], [8.5, 3.68, 10.09]], "O": [[10.12, 3.16, 4.74], [1.26, 5.28, 4.23], [9.02, 5.16, 3.38], [0.77, 4.86, 1.77], [8.61, 5.45, 0.76], [1.91, 1.45, 4.31], [9.59, 5.39, 6.0], [9.18, 3.07, 1.65], [2.83, 3.57, 2.99], [3.73, 1.2, 2.43]], "Si": [[9.23, 8.83, 1.76], [3.91, 10.24, 9.86], [8.5, 9.51, 8.66], [8.43, 6.24, 9.57], [10.18, 0.18, 6.3], [7.18, 7.79, 6.38], [2.37, 1.72, 7.9], [9.31, 0.2, 4.12], [6.14, 9.14, 2.87], [9.62, 8.24, 6.26], [9.43, 4.66, 1.88], [4.96, 0.44, 1.66], [7.14, 0.84, 3.39], [1.79, 2.62, 10.25], [2.0, 4.95, 2.83], [4.87, 2.88, 9.73], [0.9, 9.52, 8.81], [0.31, 5.52, 7.33], [3.24, 2.13, 3.64], [4.25, 4.9, 8.91], [7.25, 8.14, 10.17], [0.42, 1.91, 3.85], [3.27, 9.65, 6.76], [4.43, 1.97, 5.56], [1.99, 4.81, 9.44], [4.18, 7.45, 7.44], [2.63, 7.53, 9.41], [10.03, 4.77, 4.6], [9.62, 1.86, 8.82], [0.16, 1.92, 1.61], [6.89, 1.89, 10.15], [5.51, 8.79, 8.75]]}}, "density": {"method": "It's an input.", "g_per_cm3": 2.66}, "pressure": {"method": "The static pressure at that density, in r²SCAN+rVV10 by our DFT code.", "known_error": "It was within 1.5 GPa of VASP's in 19 films. It depends on the quench, and isn't a prediction of a deposited film's stress.", "gpa": 4.4}, "thermal_conductivity": {"method": "Calculated by the harmonic theory of Allen and Feldman, in r²SCAN+rVV10 without spin, by our plane-wave PAW DFT code. That relaxed the cell's atoms again at its volume, to 0.003 eV/Å, and found its force constants by perturbation theory, at 500 eV and the k-point (¼, ¼, ¼). They were interpolated to 4×4×4 wavevectors. The long-ranged forces of the Born charges are left out in this cell, where the filled and empty levels at that k-point, which may be a defect's, lie within 0.5 eV, and the levels there are smeared by 0.05 eV. A mode's diffusivity sums its couplings to the others by the heat flux, and we gave that sum's delta function a Gaussian's standard deviation of 2 meV, which is four spacings of the lower half of the modes. The modes have Bose–Einstein statistics, and the structure is frozen at every temperature. Anharmonicity, the long free paths of sound waves, any electrons' heat and a film's interfaces are left out.", "known_error": "It failed its check, and can read far too low. For 17 films of silicon nitride, silicon and carbon at room temperature, it gave a median 0.7 of the measured value, and 0.4 to 1.0 for eight in ten. It told them apart no better than one constant does. Hydrogenated silicon came out at a third of the measured value, and a bulk diamond-like carbon at under a tenth. Three carbon films read 0.8 to 1.5 at room temperature, and 0.4 to 0.9 at 100 K.", "cautions": ["Some of these results are doubtful; see the notes after them."], "at_300_k_w_per_m_k": 1.03, "along_x_y_and_z_at_300_k_w_per_m_k": [0.943, 1.01, 1.12], "by_temperature_w_per_m_k": {"100 K": 0.408, "150 K": 0.638, "200 K": 0.81, "250 K": 0.935, "300 K": 1.03, "400 K": 1.14, "500 K": 1.21, "600 K": 1.26}, "notes_on_the_results": {"cautions": ["In this cell, halving or doubling the Gaussian changes the value at 100 K by 11%."]}}, "run_times": ["r²SCAN+rVV10 relaxation, perturbation theory and Allen–Feldman sums in our DFT code (103 atoms): 445 s on 16 vCPUs (AMD EPYC)."]}